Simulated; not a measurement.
{"title": "Diffusion of Cr through Ni₂Al₃, by Ni vacancies", "series": ["Cr in intermetallic compounds, on a host atom's site", "Guests in Ni₂Al₃, on the Ni site"], "method": "Plane-wave PAW DFT in our DFT code, in a neutral periodic cell of the ideal crystal, of fixed size, at 0 K, with no zero-point energy or spin–orbit coupling. The learned potential PET-MAD-S 1.6 proposed starting structures, and gives none of the values. r²SCAN relaxed them with quicker settings: a 2×2×2 k-mesh, a smearing of 0.2 eV, coarser grids, larger cores for a host's late metals, and plane waves that fade out around 390 eV. r²SCAN's energies are single points at those structures, on a 6×6×6 mesh (interpolated from a coarser one) with that cutoff at 510 eV and a search for lower electronic and magnetic states, and are extrapolated from a smearing of 0.1 eV to none. PBEsol, RPBE and optB86b-vdW gave single points on the coarse mesh, with spin only where r²SCAN has moments and with those structures stretched to each one's own lattice, and take r²SCAN's correction for the mesh.", "search": "The potential found 41 forms and tried 131 paths between them. r²SCAN then made 21 relaxations, screened the saddles that could matter by single points, and made 14 climbing-image elastic bands, from bent starts. No saddle's vibrations were calculated. The search allows one vacancy, within 5.8 Å of the guest, and at most one host atom on a wrong site, so it leaves out clusters of vacancies. This is diffusion through the perfect lattice, while in a real film grain boundaries are often much faster.", "definitions": "The migration barrier is the highest saddle of the lowest path found on which the guest can travel without end, over the defect's lowest form. The pair has to travel as a whole, so the vacancy must also get round the guest, or leave it and come back. A binding energy is positive where the two attract. The activation energies are the highest saddle over the lone guest on its site, with and without the cost of making the vacancy, and hold at low temperature while few guests are paired. But where a vacancy costs less than the binding energy, most guests on these sites are paired in equilibrium, so the one with equilibrium vacancies counts from the pair, and equals the migration barrier. Clusters aren't allowed for. A guest that prefers another sort of site has to pay that difference too. A removed host atom goes to a reservoir at either of two limits. Each is where the host meets that pure element (face-centred cubic Ni; face-centred cubic Al) or, if that comes first, where the other element's vacancies cost nothing. Each method has its own limits, which are named as in r²SCAN. These are outer bounds, which ignore antisites, the host's other compounds and any that the guest would form. A relaxation volume is by how much the defect would swell the crystal at a fixed shape (which the bulk modulus also assumes), and directions are on the conventional cell's three axes.", "known_errors": "Against measurements, the main method's activation energies with equilibrium vacancies, taken at a pure element's chemical potential or midway between the two and not at these records' narrower limits, were 51% off on average (2.25 eV, and at worst 101% too high, for Mo in MoSi₂) for 10 cases in TiC, ZrC, NbC, NiAl, MoSi₂, TiSi₂, CoSi₂ and TiN, and 9 were too high. That misses our mark for the values. The other functionals erred alike. The cell's size and the search's limits explain a part. The rest, which wasn't tested, is probably that real samples are off stoichiometry, and diffuse by clusters of defects or along boundaries. So diffusion in a real film may be many decades faster. The barrier wasn't checked apart from the other terms. In tests, a final mesh 1.6 times as dense moved 9 barriers by 0.01 eV on average (0.4% of their size, and 0.03 eV at most), and 21 vacancies' formation energies by 0.03 eV on average (1.4% of their size, and 0.13 eV at most). Cells of twice the size moved 14 barriers by 0.09 eV on average (3.0% of their size, and 0.39 eV at most), and 12 vacancies' formation energies by 0.07 eV on average (2.3% of their size, and 0.29 eV at most). VASP in our DFT code's place moved 7 barriers by 0.01 eV on average (0.3% of their size, and 0.02 eV at most), and 4 vacancies' formation energies by 0.01 eV on average (0.3% of their size, and 0.02 eV at most). The search can miss a lower path or form. Of 53 routes that a test searched again, twice as hard and with other potentials, 4 ended with a saddle or a resting form over 0.1 eV lower, and 2 with one that much higher, by up to 23% of the barrier. Binding energies are less sure in proportion. The denser mesh moved 7 of them by 0.03 eV on average (9% of their size, and 0.06 eV at most), and the larger cells moved 10 by 0.04 eV (10%, and 0.14 eV at most).", "doubts": ["Some of these results are doubtful; see the notes after them."], "host": {"name": "Ni₂Al₃", "structure": "Ni₂Al₃ type", "space_group": "P-3m1 (164)", "r²SCAN lattice constants, Å": [4.005, 4.005, 4.869], "r²SCAN bulk modulus, GPa": 145, "supercell": "90 sites, at least 11.96 Å from their images", "formation energy, eV per atom": {"r²SCAN": -0.64, "PBEsol": -0.62, "RPBE": -0.6, "optB86b-vdW": -0.62}, "r²SCAN mean Bader charges, e": {"Ni": -2.75, "Al": 1.83}, "r²SCAN chemical potentials, in eV from the pure elements'": {"Ni-rich": {"Ni": 0.0, "Al": -1.06}, "Al-rich": {"Ni": -1.6, "Al": 0.0}}}, "values": {"migration barrier, eV": {"r²SCAN": 2.62, "PBEsol": 2.5, "RPBE": 2.3, "optB86b-vdW": 2.41}, "vacancy's formation energy, eV": {"against pure Ni": {"r²SCAN": 2.1, "PBEsol": 2.05, "RPBE": 1.93, "optB86b-vdW": 1.96}, "Ni-rich": {"r²SCAN": 2.1, "PBEsol": 2.05, "RPBE": 1.93, "optB86b-vdW": 1.96}, "Al-rich": {"r²SCAN": 0.5, "PBEsol": 0.5, "RPBE": 0.44, "optB86b-vdW": 0.42}}, "activation energy with equilibrium vacancies, eV": {"Ni-rich": {"r²SCAN": 4.43, "PBEsol": 4.06, "RPBE": 3.9, "optB86b-vdW": 3.97}, "Al-rich": {"r²SCAN": 2.83, "PBEsol": 2.5, "RPBE": 2.41, "optB86b-vdW": 2.43}}, "binding energy of the lowest pair, eV": {"r²SCAN": 0.29, "PBEsol": 0.49, "RPBE": 0.33, "optB86b-vdW": 0.4}, "activation energy at a fixed concentration of vacancies, eV": {"r²SCAN": 2.33, "PBEsol": 2.01, "RPBE": 1.97, "optB86b-vdW": 2.01}, "r²SCAN binding energy of a pair 5.77 Å apart, partly with the quicker settings, eV": 0.0, "the path's highest hop that moves the guest": {"in which": "the guest moves 2.95 Å", "its top over the lowest pair, eV": {"r²SCAN": 2.1, "PBEsol": 2.35, "RPBE": 2.03, "optB86b-vdW": 2.26}}, "directions": "That barrier is for travel within the (0 0 1) plane or any equivalent. A vacancy that goes further than 5.8 Å from the guest wasn't tried, and might open more directions at that barrier.", "migration barrier in all three dimensions (an upper bound), eV": {"r²SCAN": 2.75, "PBEsol": 2.67, "RPBE": 2.38, "optB86b-vdW": 2.5}, "agreement": "r²SCAN, PBEsol, RPBE and optB86b-vdW put the migration barrier from 2.30 to 2.62 eV, a spread of 12% of r²SCAN's value."}, "rates": {"about": "Each is log₁₀ of a rate in s⁻¹, as ν exp(−E/kT) with that functional's energy. ν is 5.3 THz, the frequency in a sine-shaped well of the limiting hop's r²SCAN height, length and mass. That leaves out the entropy and the number of equivalent hops, which can add two or more decades, and an error of 0.1 eV is 0.75 decades at 400 °C.", "one pair's passages over the highest saddle": {"100 °C": {"r²SCAN": -22.6, "PBEsol": -21.0, "RPBE": -18.4, "optB86b-vdW": -19.8}, "400 °C": {"r²SCAN": -6.9, "PBEsol": -6.0, "RPBE": -4.5, "optB86b-vdW": -5.3}, "800 °C": {"r²SCAN": 0.4, "PBEsol": 1.0, "RPBE": 1.9, "optB86b-vdW": 1.4}}}, "the lowest form, in r²SCAN": {"form": "The guest lies off the sites, 2.38 Å from the nearest. Empty sites: Ni (3.9 Å from the guest), Ni (3.9 Å from the guest).", "guest's nearest atoms' distances, Å": {"Al": [2.54, 2.54, 2.55, 2.55, 2.56, 2.56, 2.6, 2.67], "Ni": [2.79, 2.79, 2.81, 2.82, 2.82, 2.85]}, "guest's Bader charge, e": -0.08, "guest's Bader volume, Å³": 13.5, "guest's moment, μB": 2.64, "relaxation volume, Å³": 1.1, "atoms around the guest (x y z from it, Å)": "Al 2.10 -1.19 0.80; Al -2.10 -1.19 0.80; Al 0.00 -2.42 -0.79; Al 0.00 2.46 0.69; Al 2.11 1.22 -0.79; Al -2.11 1.22 -0.79; Al 0.00 -0.08 2.60; Al 0.00 0.02 -2.67; Ni 1.94 1.16 1.64; Ni -1.94 1.16 1.64; Ni 0.00 -2.28 1.63; Ni 1.94 -1.11 -1.72; Ni -1.94 -1.11 -1.72; Ni 0.00 2.26 -1.74"}, "the highest saddle, in r²SCAN": {"on a hop in which": "an atom of Ni moves 2.74 Å", "that atom's nearest atoms' distances, Å": {"Al": [2.2, 2.24, 2.25, 2.36], "Cr": [2.84], "Ni": [2.86]}, "guest's nearest atoms' distances, Å": {"Al": [2.53, 2.54, 2.54, 2.57, 2.6, 2.61, 2.71, 2.73], "Ni": [2.66, 2.83, 2.84, 2.86, 2.91, 2.92]}, "guest's Bader charge, e": -0.05, "guest's Bader volume, Å³": 13.9, "guest's moment, μB": 2.78, "relaxation volume, Å³": 7.2, "atoms around the guest (x y z from it, Å)": "Al -2.05 -1.23 0.81; Al -2.07 1.29 -0.69; Al 2.10 1.29 -0.62; Al 2.13 -1.12 0.91; Al 0.28 -2.55 -0.40; Al 0.00 2.45 0.88; Ni 1.86 -1.06 -1.58; Al -0.13 0.31 -2.69; Al 0.01 0.04 2.73; Ni 0.01 2.36 -1.56; Ni -0.88 -1.68 -2.12; Ni -1.94 1.13 1.77; Ni 0.01 -2.23 1.88; Ni 1.95 1.17 1.83"}, "path": {"about": "Energies here are r²SCAN's with the quicker settings, over form A, which is the lowest with the final ones. These hops can be repeated without end, and each round advances the guest by 4.0 Å along [1 1 0] on average.", "forms": {"A": {"energy, eV": 0.0, "form": "The guest lies off the sites, 2.38 Å from the nearest. Empty sites: Ni (3.9 Å from the guest), Ni (3.9 Å from the guest)."}, "B": {"energy, eV": 0.06, "form": "The guest lies off the sites, 2.39 Å from the nearest. Empty sites: Ni (2.9 Å from the guest), Ni (3.9 Å from the guest)."}, "C": {"energy, eV": 0.14, "form": "The guest lies off the sites, 2.39 Å from the nearest. Empty sites: Ni (2.9 Å from the guest), Ni (3.9 Å from the guest)."}, "D": {"energy, eV": 0.5, "form": "The guest is on a site of Ni, 0.06 Å from its centre. Empty site: Ni (2.7 Å from the guest)."}}, "hops": [{"from": "A", "to": "B", "in which": "an atom of Ni moves 2.76 Å", "top, eV": 2.25}, {"from": "B", "to": "A", "in which": "an atom of Ni moves 2.76 Å", "top, eV": 2.25}, {"from": "A", "to": "C", "in which": "an atom of Ni moves 2.74 Å", "top, eV": 2.6}, {"from": "C", "to": "D", "in which": "the guest moves 2.95 Å", "top, eV": 2.07}, {"from": "D", "to": "C", "in which": "the guest moves 2.95 Å", "top, eV": 2.07}, {"from": "C", "to": "A", "in which": "an atom of Ni moves 2.74 Å", "top, eV": 2.6}]}, "notes_on_the_results": {"doubts": ["A host atom's hop limits the path, and atoms can take wrong sites well under its top. Cycles with two host atoms on wrong sites weren't tried, so the barrier is an upper bound."]}, "run_times": ["r²SCAN relaxation of the perfect supercell, in our DFT code (90 atoms): 26 s on 16 vCPUs (AMD EPYC).", "r²SCAN single points at the full cutoff, on the fine mesh with a search for lower electronic states, and on the coarse mesh, in our DFT code, 11 runs (89 to 90 atoms): 22 to 35 s each on one H100.", "single points in PBEsol, RPBE, optB86b-vdW, in our DFT code, 4 runs (89 to 90 atoms): 9 to 117 s each on one H100.", "relaxations of a reference crystal or molecule in each functional, in our DFT code, 8 runs (1 to 5 atoms): 6 to 34 s each on 8 vCPUs (AMD EPYC, Intel Xeon).", "a search for forms and paths with the learned potential PET-MAD-S 1.6, which only proposes structures (89 atoms): 1,701 s on 8 vCPUs (AMD EPYC).", "a stretch of the search for the lowest path, which is many r²SCAN relaxations and elastic bands, in our DFT code (89 atoms): 342 s on one H100.", "a search for single sites' forms with the learned potential PET-MAD-S 1.6, which only proposes structures, 2 runs (89 to 90 atoms): 89 to 301 s each on 4 vCPUs (AMD EPYC).", "r²SCAN relaxations of one site, in our DFT code, 2 runs (89 to 90 atoms): 50 to 114 s each on 8 vCPUs (AMD EPYC, AMD EPYC 9755)."]}